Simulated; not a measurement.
{"film": "amorphous InGaZnO₄ of low density (5.53 g/cm³)", "defect": "one Cl in place of an O", "series": "Cl atoms in place of O in amorphous InGaZnO₄ of low density (5.53 g/cm³), from site to site", "method": "Plane-wave PAW DFT in our DFT code, at the one k-point (¼, ¼, ¼) and at the film's own fixed lattice. r²SCAN found the structures, with the middle of a smooth cutoff at 330 eV in the searches and then at 540 eV. HSE06, DD-PBE0 and HISS are single points at those structures, at 510 eV. DD-PBE0 has 1/ε∞ = 0.292 of exact exchange, by the film's calculated ε∞, and HISS is a double range-separated hybrid. An even number of electrons was relaxed without spin, and then tested for a lower magnetic state in r²SCAN, but not in the hybrids. \"HSE06, relaxed\" is no single point, but has each structure converged again in HSE06. At each charge DFT relaxed starting structures about the site. Where a first round of those gave a form of the wanted sort, with an even number of electrons, a learned potential proposed more. The lowest form of that sort was taken, which needn't be the lowest in the cell. Where hops were searched, it then settled, step by step, into any lower minimum that it reaches with its charge kept, either over less than 0.2 eV or, if that minimum is no hop away, by a way no higher than its lowest hop. The film wasn't annealed about it. At +1 it's the ion Cl⁻ at the chosen O's site, or within 2.5 Å of it. At −1, r²SCAN searched for a form that traps two further electrons on metals, of which one lies within 4.2 Å of that site or of the ion. Where there is none, or the level (+1/−1) lies over the conduction edge, it's a shallow donor as far as this search shows, and any such trap is at most metastable. Its starts had the ion at or beside its site, so that form and level are for an ion that has had no time to diffuse away. Parting into a neutral vacancy and a distant ion is often lower, and is estimated apart, where both were calculated. That adds the vacancy's formation energy to that of the added ion that is its cell's lowest in r²SCAN, with no interaction or barrier. Charge 0 wasn't searched, since all three traps of one electron that we tested gave it to the band in a larger cell. A formation energy has the Fermi level at the same method's conduction edge, counts Cl from ½Cl₂ and O from ½O₂ at rest, and has Kumagai and Oba's correction for a charge's images. A level (q/q′) is the Fermi level at which those charges' lowest forms tie. Unless they say otherwise, levels are counted from the same method's conduction edge in the perfect cell, with its atoms at rest, so a positive one is in the band. The valence edge is that cell's highest filled level, and a level under it means that the holes would rather be in the band. Two charges' forms may lie at different places, and what is calculated from both then includes the energy of that move. The edges are from a 2×2×2 mesh through Γ. Electrons that spread over more than a quarter of the atoms are the band's, and give no value. Atoms' charges and spins, lengths and harmonic wavenumbers are r²SCAN's, the last with all but the defect's own atoms held. A free energy adds the ideal gases, those atoms' modes and an O₂'s spin states, less the chosen O's three modes for each O of the film that those atoms include or replace, and no other change in the film's vibrations or edges. To see whether the glass itself had relaxed, each of r²SCAN's forms was undone and relaxed, which can miss a gain. A form one hop away wasn't, and may include one. It's the end of a hop that was recorded, and others may end lower. In, Ga and Zn count as bonded to O, F or N within 2.65, 2.35 and 2.5 Å, and to Cl within 0.35 more. Two anions are bonded within 2.1 Å, or 2.3 with Cl. A metal's count of O leaves out an added O₂. Its bond to O is broken or made if it passes that length by 0.15 Å on both sides. Coordinates are in Å from the middle of the defect's anions, or from the O that has most of a lone hole, as are a form's distances to the chosen site and to other forms. The film's change leaves out any atom that is added or taken out, with its bonds.", "film's_making": "The film is modelled by 8 cubic, periodic and stoichiometric cells of 168 atoms, with no surface and no hydrogen of their own. A learned potential cooled each from a melt, at 10 K/ps from 1,900 to 700 K, in a swollen box that it then released, which left it less dense, with wider voids. r²SCAN relaxed the cells to zero pressure, though a cube keeps a shear stress of about 1 GPa, and aged them: it put a vacancy (neutral, and +2) or a proton at each O, or a hydride beside each metal atom, relaxed, undid that and relaxed again, and kept any form that was over 0.04 eV lower with no O–O or metal–metal bond. A wider search can still find lower ones. A sputtered or ALD film isn't made so, and its structure may differ.", "known_errors": "At 30 sites of ten such defects in three compositions, r²SCAN's search was repeated with up to twice the starts and other random shakes. Of their 55 forms, 51 kept their energy within 0.05 eV. The other four differed by 0.3 to 0.5 eV (20 to 35% of r²SCAN's mean gap), two each way, so a search can miss a lower form. The two that fell were among the five traps beside F or Cl, so the level (+1/−1) may well be too high, there by 0.15 eV. In cells four times as large, relaxed again in r²SCAN at the lower cutoff and with no new search, 55 formation energies moved by 0.13 eV, and 39 levels by 0.12 (root mean squares; both about 9% of that gap). Those of charged added O, of two holes and of two trapped electrons moved by up to 0.5. At the same structures, 16 r²SCAN levels differed in VASP by 0.04 eV, and 47 formation energies by 0.08 (root mean squares; 3 and 6% of that gap). At 15 sites this defect's formation energy at +1 was higher there, by 0.13 eV (9%) on average, for a reason that we haven't traced. From each method's conduction edge, 27 two-electron levels of added O, and of N, F or Cl in an O's place, lay on average 0.60 eV higher in r²SCAN than in the RPA with G₀W₀'s edge, and 0.42 higher in HSE06 (20 and 14% of G₀W₀'s gap). DD-PBE0's and HISS's differed from the RPA's by 2 and 4% of it (root mean squares).", "lab_check": "No energy or level of this defect in an amorphous film was compared with a measurement, so those and their trends with composition are unchecked. In crystals, the enthalpies of making ZnCl₂, GaCl₃ and InCl₃ from their metals' oxides and Cl₂, with O₂ given off, were compared with measured ones, at 298 K and with r²SCAN's harmonic modes. HSE06's were 0.06 eV off for each Cl (a root mean square; 25% of these small enthalpies), within our bar of 0.2 eV, r²SCAN's 28%, DD-PBE0's 24% and HISS's 9%. HSE06's changes between metals were off by 12% of the measured changes, within our bar of 50%. None has dispersion, which would lower these open crystals, so errors may cancel there. HSE06's gap of amorphous InGaZnO₄ is 21% under measured ones, and DD-PBE0's and HISS's are 8 to 9% over.", "cell": {"atoms": "In24 Ga24 Zn24 O96", "side_Å": 13.13, "film's_density_g/cm³": 5.53}, "site": "cell 3, site 116 (InGaZn), an O that was chosen at random, apart from its cell's others, though its defect then led to a lower form of the cell", "that_O_in_the_perfect_film": {"its_metals_(and_how_many_O_each_has)": "Ga at 1.85 Å (4 O), Zn at 1.93 Å (4 O), In at 2.14 Å (5 O)", "Bader_charge_e": -1.28, "electron's_potential_energy_over_the_mean_at_O_eV": 0.06, "atoms_within_3.5_Å_of_it_xyz": "O 0.00 0.00 0.00; Ga 1.65 -0.32 0.78; Zn -1.35 -1.15 0.77; In -1.13 1.82 0.03; O -1.12 1.52 2.10; O 1.97 -2.14 0.70; O 1.53 -0.28 2.65; O 3.05 0.72 0.38; O -1.25 -2.90 -0.22; O -2.64 1.29 -1.30; Zn 0.75 -3.24 -0.31; O -1.02 -2.20 2.41"}, "cell's_gap_eV": {"r²SCAN": 1.68, "HSE06": 2.81, "DD-PBE0": 3.92, "HISS": 3.75, "HSE06, relaxed": 2.85}, "calculated_static_permittivity_in_the_correction": 11.0, "charges": [{"charge": "+1", "starting_structures": "35", "it_is": "a chloride ion", "its_anions": [{"atom": "Cl", "its_metals_(and_how_many_O_each_has)": "Ga at 2.33 Å (3 O), In at 2.60 Å (4 O)", "Bader_charge_e": -0.64}], "from_the_chosen_site_Å": 0.87, "film's_change": {"furthest_move": "Zn by 2.32 Å", "move_over_0.5_Å": "3 Zn, 1 In and 4 O", "bonds_broken": "3 In–O and 5 Zn–O", "bonds_made": "3 In–O and 4 Zn–O"}, "atoms_within_3.5_Å_xyz": "Cl 0.00 0.00 0.00; Ga 1.68 -0.44 1.55; In -1.58 1.93 0.72; O 1.84 -2.20 1.25; Zn 0.26 -3.10 0.56; O -2.96 1.13 -0.56; O 2.92 0.79 1.27; O 2.02 2.15 -1.65; O -1.68 -2.88 0.70; O -1.43 1.42 2.77; Zn -3.38 -0.68 -0.14; Zn 2.58 0.51 -2.28", "its_own_atoms'_wavenumbers_cm⁻¹": [247, 175, 112], "formation_energy_eV": {"r²SCAN": 0.45, "HSE06": 0.87, "DD-PBE0": 1.34, "HISS": 1.36, "HSE06, relaxed": 0.89}, "of_which_the_images'_correction_in_r²SCAN_eV": 0.08, "to_add_for_a_free_energy_eV": {"against": "1 bar of Cl₂ and 0.2 bar of O₂"}}, {"charge": "−1", "starting_structures": "41, of which 20 shared their charge with a band, or had no bond to hold it", "it_is": "a chloride ion, with two electrons trapped near it", "its_anions": [{"atom": "Cl", "its_metals_(and_how_many_O_each_has)": "Zn at 2.34 Å (3 O), Zn at 2.35 Å (3 O)", "Bader_charge_e": -0.66}], "trapped_electrons": {"of_the_highest_filled_level": "Ga with 3 O has 13% (and gains 0.63 e), In with 3 O has 11% (and gains 0.58 e), Zn with 4 O has 6% (and gains 0.01 e)", "closest_of_those_metals": "Ga–In at 2.76 Å, against 3.58 in the perfect film"}, "from_the_chosen_site_Å": 3.02, "film's_change": {"furthest_move": "Zn by 2.23 Å", "move_over_0.5_Å": "5 Zn, 4 O and 2 In", "bonds_broken": "4 In–O and 6 Zn–O", "bonds_made": "3 In–O, 1 Ga–O and 4 Zn–O"}, "atoms_within_3.5_Å_xyz": "Cl 0.00 0.00 0.00; Zn 2.08 1.05 -0.26; Zn 1.26 -1.94 -0.40; O 2.97 -0.80 -0.32; O -0.23 1.66 -2.95; O 0.71 -3.23 0.90; O 2.07 2.74 0.54", "its_own_atoms'_wavenumbers_cm⁻¹": [232, 190, 89], "trapped_electrons'_Kohn–Sham_level_from_the_conduction_edge_eV": {"r²SCAN": -1.11, "HSE06": -1.83, "DD-PBE0": -2.83, "HISS": -2.44, "HSE06, relaxed": -1.86}, "formation_energy_eV": {"r²SCAN": 1.62, "HSE06": 1.6, "DD-PBE0": 1.24, "HISS": 1.67, "HSE06, relaxed": 1.56}, "of_which_the_images'_correction_in_r²SCAN_eV": 0.1, "to_add_for_a_free_energy_eV": {"against": "1 bar of Cl₂ and 0.2 bar of O₂"}}], "between_the_charges'_forms_in_r²SCAN_Å": {"+1 and −1": 2.2}, "levels_from_the_conduction_edge_eV": {"(+1/−1)": {"r²SCAN": 0.58, "HSE06": 0.36, "DD-PBE0": -0.05, "HISS": 0.16, "HSE06, relaxed": 0.34}}, "stablest_of_these_charges_at_the_conduction_edge,_before_any_hop": {"r²SCAN": "+1", "HSE06": "+1", "DD-PBE0": "−1", "HISS": "+1", "HSE06, relaxed": "+1"}, "those_methods_agree_on_it": false, "notes": ["Adding this defect and undoing it lowered the cell by 0.20 eV in r²SCAN, so the search began again from the lower cell, in which the chosen O may have moved, and all values are counted from that.", "At charge +1, this is the form into which it settled while its hops were searched, 0.19 eV under the first search's lowest in r²SCAN. ", "At charge −1 the ion lies 3.0 Å from its site, so that form may be better seen as an added ion near a neutral vacancy.", "At charge +1, the film doesn't go back once the defect is undone, but in r²SCAN stays 0.19 eV over where it began.", "At charge −1, the film doesn't go back once the defect is undone, but in r²SCAN stays 0.45 eV over where it began.", "In r²SCAN, HSE06, HISS and relaxed HSE06 it's a shallow donor here, unless the ion can leave its site behind, and this form at −1 is at most metastable."], "note_on_the_runs": "A run of rough relaxations has up to four, with the time of all and the steps of the longest.", "run_times": ["rough r²SCAN relaxations of a search, in our DFT code, 99 runs (168 atoms): 69 to 3,196 s each on 4 vCPUs (AMD EPYC, AMD EPYC 9755, Intel Xeon).", "relaxations with a learned potential, and not DFT, 3 runs (168 atoms): 5 to 7 s each on one shared H100.", "r²SCAN relaxation and single point, in our DFT code, 9 runs (168 atoms): 211 to 460 s each on 8 vCPUs (AMD EPYC, AMD EPYC 9755, Intel Xeon).", "single points in HSE06, DD-PBE0, HISS, with the search for lower states, in our DFT code, 4 runs (168 atoms): 45 to 54 s each on one H100.", "HSE06 relaxation and single point, in our DFT code, 4 runs (168 atoms): 22 to 27 s each on one H100.", "r²SCAN force constants by finite differences, in our DFT code, 4 runs (168 atoms): 342 to 470 s each on 8 vCPUs (AMD EPYC 9755, Intel Xeon).", "the molecule Cl₂ in each method, with its modes, in our DFT code (2 atoms): 701 s on 8 vCPUs (Intel Xeon).", "the molecule O₂ in each method, in our DFT code (2 atoms): 229 s on 8 vCPUs (AMD EPYC).", "rough r²SCAN relaxations of a search, in our DFT code (168 atoms): 63 s on 8 vCPUs (AMD EPYC).", "single points in r²SCAN, HSE06, DD-PBE0, HISS, with the search for lower states, in our DFT code (168 atoms): 138 s on one H100.", "single points in HSE06, with the search for lower states, in our DFT code (168 atoms): 41 s on one H100."]}